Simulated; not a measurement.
{"formula": "SrNi3P3", "space_group": "Pm-3n", "property": "plasma frequency and Fermi velocity", "method": {"name": "r²SCAN", "program": "The DFT code and BoltzTraP2 26.3.1", "known_error": "In our tests on 28 metals, its plasma frequencies missed the measured ones by 13% in the median and were mostly too high, most of all in the magnets Fe and FeSn, at 1.7 and 2.6 times the measured."}, "notes": ["BoltzTraP2 interpolated the bands from 1496 irreducible k-points. The sums over the Fermi surface are at 300 K, without spin–orbit coupling. The plasma frequency is Drude's, unscreened. All electrons are taken to have one mean free path λ, which isn't calculated. Correlations that make electrons heavier are left out."], "structure": {"cell": {"a": 6.171}, "sites": [["Sr", "2a", 0, 0, 0], ["Ni", "6c", 0.25, 0, 0.5], ["P", "6d", 0.25, 0.5, 0]], "relaxed_in": "r²SCAN", "starting_structure": "a calculated one from the Alexandria database"}, "values": {"plasma_frequency_eV": 4.23, "rms_fermi_velocity_1e5_m_per_s": 4.35, "resistivity_times_mean_free_path_1e-16_ohm_m2": 13.4}, "ground_state": {"method": "r²SCAN", "program": "dft", "energy_above_hull_meV_per_atom": 97, "magnetic_order": "none"}, "notes_on_the_results": {"notes": ["On their own k-mesh, these sums have 0.61 states per eV and atom at the Fermi level."]}, "run_times": {"this_property": ["r²SCAN single point with band energies, 2 runs (14 atoms, 256 k-points): 20 s (bands at 44 k-points) and 37 s (bands at 28 k-points) on 4 vCPUs (Intel Xeon).", "r²SCAN single point with band energies, 10 runs (14 atoms, 256 k-points): from 11 s to 48 s (both of those: bands at 320 k-points) on 16 vCPUs, summing to 4.1 min.", "BoltzTraP2, band interpolation and Boltzmann transport, 6 runs (14 atoms): from 4 s (10 bands, 28 irreducible k-points) to 41 s (16 bands, 1,496 irreducible k-points) on 4 vCPUs (AMD EPYC), summing to 75 s.", "Together these used 75 vCPU-minutes."]}}